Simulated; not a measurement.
{"formula": "La2CoGe", "space_group": "P2_1/m", "property": "electric field gradients and quadrupole couplings", "method": {"name": "r²SCAN", "program": "dft", "known_error": "In our tests on 74 crystals, none a known magnet or with a U, 83 quadrupole couplings lay typically 10% from the measured ones, but small ones can be far off, and in four salts with nearly degenerate d orbitals Fe's Mössbauer splittings were mostly 1.6 to 3 times too large."}, "notes": ["The gradients are for atoms at rest. Vzz is the tensor's principal value of largest size. A coupling is the size of eQVzz/h, for the isotope's tabulated quadrupole moment Q (Stone, IAEA, INDC(NDS)-0833, 2021). A site's number counts its element's sites in the structure's order.", "The gradients are those of the magnetic state, whose order, uneven filling of the orbitals or slight distortion can give a site a gradient or an asymmetry that the structure's symmetry forbids. Where it makes a site's atoms differ, the largest is given. An NQR line leaves out the hyperfine field of that order, which would split it.", "The remaining notes are on the crystal's structure and ground state.", "r²SCAN puts the magnetic metals Cr, Fe and Co too low in energy beside many of their compounds, so one that has been made can seem unstable, most of all where that element is among its competing phases.", "r²SCAN can give a metal moments that are too large, or that the real one lacks, and can choose the wrong order."], "caution": "Some of these results are doubtful; see the notes after them.", "structure": {"cell": {"a": 6.152, "b": 4.292, "c": 8.437, "beta": 111.31}, "sites": [["La", "2e", 0.1935, 0.25, 0.4178], ["La", "2e", 0.7108, 0.25, 0.9402], ["Co", "2e", 0.1586, 0.25, 0.7798], ["Ge", "2e", 0.6413, 0.25, 0.2928]], "relaxed_in": "r²SCAN", "starting_structure": "a guess, made by putting other elements into a known structure and scaling its cell"}, "values": {"sites": {"La1": {"Vzz_1e21_V_per_m2": -3.42, "asymmetry": 0.33, "isotope": "139La", "quadrupole_coupling_size_MHz": 17.0, "highest_NQR_line_MHz": 3.61}, "La2": {"Vzz_1e21_V_per_m2": 5.09, "asymmetry": 0.52, "isotope": "139La", "quadrupole_coupling_size_MHz": 25.3, "highest_NQR_line_MHz": 5.27}, "Co": {"Vzz_1e21_V_per_m2": 4.53, "asymmetry": 0.43, "Vzz_axis": "at 89° to its shortest bond (to Ge)", "isotope": "59Co", "quadrupole_coupling_size_MHz": 46.0, "highest_NQR_line_MHz": 9.67}, "Ge": {"Vzz_1e21_V_per_m2": -0.64, "asymmetry": 0.39, "isotope": "73Ge", "quadrupole_coupling_size_MHz": 3.04, "highest_NQR_line_MHz": 0.501}}}, "ground_state": {"method": "r²SCAN", "program": "dft", "energy_above_hull_meV_per_atom": 170, "magnetic_order": "antiferromagnetic", "kind_of_order_is_decided_in_this_method": false}, "notes_on_the_results": {"notes": ["By Löwdin's projections, Co's d orbitals hold 7.77 electrons, and dxy + dx²−y² − (dxz + dyz)/2 − dz² is −0.12, with z along the axis of Vzz. These counts move charge from anions to cations, so they compare only between sites with like neighbours, and to about 0.03 electron. A positive imbalance makes Vzz more positive, but uneven p orbitals, which aren't counted, often outweigh it.", "At La1, La2 and Ge, a coarser mesh of k-points may change the gradient by up to a quarter, or by 0.04 × 10²¹ V/m² where it is small.", "The remaining notes are on the crystal's structure and ground state.", "Started from a learned potential's guess instead, DFT relaxes the crystal into another form, with space group P2_1/m and 25.95 Å³ per atom, which is 9 meV per atom lower, and which the energy above the hull doesn't count.", "A non-collinear magnetic order, of which none was calculated, is likely to be lower."]}, "run_times": {"this_property": ["r²SCAN single point with electric field gradients, 2 runs (8 atoms, spin-polarised): 3.4 min (968 k-points) and 5.8 min (1,820 k-points) on 16 vCPUs (AMD EPYC).", "r²SCAN single point (8 atoms, 420 k-points, spin-polarised): 1.7 min on 16 vCPUs (AMD EPYC).", "Together these used 2.9 vCPU-hours."]}}